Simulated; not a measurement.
{"formula": "Sb2Se3", "space_group": "C2/m", "property": "large polarons", "method": {"name": "r²SCAN+rVV10, by Fröhlich's model and Feynman's solution of it, from the band masses, the Born charges and the vibrations at Γ, with the response to a field in r²SCAN", "program": "dft", "known_error": "In our tests on six simple semiconductors and halides, the electrons' coupling lay within 20% of the value that follows from measurements in five (listed by Devreese, arXiv:cond-mat/0004497) and was half of it in CuCl (whose measured phonon we took from memory), and holes, edges of d or f bands and compounds of Pb, Bi or Po weren't tested."}, "notes": ["Spin–orbit coupling is left out. Where an edge is made of the levels of Sb or Se, other than s levels, it can change that carrier's mass severalfold, and the other values change with the mass.", "Masses are in electron masses, at the polar phonons' energy from each band edge, and α is the Fröhlich coupling. The model leaves out short-range forces, which can trap a carrier whatever its α.", "Here k is in the reciprocal vectors of the cell that is given.", "The remaining notes are on the crystal's structure and ground state.", "Without spin–orbit coupling, a narrow gap in r²SCAN+rVV10 of a compound of Sb, Te, Hg or Tl can be too wide as well as too narrow."], "caution": "Some of these results are doubtful; see the notes after them.", "structure": {"cell": {"a": 14.096, "b": 4, "c": 9.913, "beta": 96.68}, "sites": [["Sb", "4i", 0.1142, 0, 0.4524], ["Sb", "4i", 0.3044, 0, 0.8632], ["Se", "4i", 0.1245, 0, 0.9616], ["Se", "4i", 0.2761, 0, 0.3452], ["Se", "4i", 0.4689, 0, 0.7088]], "relaxed_in": "r²SCAN+rVV10", "starting_structure": "a guess, made by putting other elements into another crystal's structure, and relaxing or resizing it with learned potentials"}, "values": {"electron_frohlich_coupling": 0.473, "electron_polaron_binding_meV": 8.6, "electron_polaron_mass_m_e": 0.18, "hole_frohlich_coupling": null, "hole_polaron_binding_meV": null, "hole_polaron_mass_m_e": null, "mean_longitudinal_polar_phonon_meV": 18}, "ground_state": {"method": "r²SCAN+rVV10", "program": "dft", "energy_above_hull_meV_per_atom": 16, "magnetic_order": "none"}, "notes_on_the_results": {"notes": ["ε∞ is 17.73 and ε₀ is 75.7, and 1/ε∞ − 1/ε₀, as a mean over directions, is 0.0412. The longitudinal polar modes that screen most lie between 13 and 25 meV.", "Electrons, at a point near k = (0.38, 0, −0.46): the conductivity mass is 0.16, and α uses ⟨√m⟩² = 0.17. Summed over the polar modes, α is 0.47, and with a mean phonon of 18 meV the length √(ħ/2mω) is 34.8 Å. The polaron is bound by 8.6 meV, and its mass is 0.18. By direction and band, the masses run from about 0.12 to 0.40 or more, so one mass stands for them only roughly. Another valley at a point near k = (1, 0.17, 0), 0.06 eV further from the gap, is left out.", "Holes, at a point near k = (0.19, 0, 0.19): the conductivity mass is 0.36, and α uses ⟨√m⟩² = 0.40. Summed over the polar modes, α is 0.70, and with a mean phonon of 19 meV the length √(ħ/2mω) is 22.7 Å. The polaron is bound by 13.2 meV, and its mass is 0.42. With the band's anisotropy, the coupling is taken to add to the polaron's mass as α = 0.82 would in a round band. By direction and band, the masses run from about 0.20 to 0.76 or more, so one mass stands for them only roughly. None of these numbers for the holes counts as a value, since in r²SCAN+rVV10 another valley at a point near k = (0, 0.21, 0.5), or a flat stretch of the band, lies within 0.05 eV of their edge, and the model leaves that out.", "With so narrow a calculated gap, ε∞ and a light band's mass can be far off, and the polarons' values with them.", "The remaining notes are on the crystal's structure and ground state.", "The crystal lies 16 meV per atom above another structure of this formula, a measured one (COD 1537807) in space group Pnma, whose strongest bonds, judged by their lengths, form chains."]}, "run_times": {"this_property": ["r²SCAN+rVV10 finite-difference Γ-point phonons with their ground state (10 atoms, 144 k-points): 2.5 min on 16 vCPUs (AMD EPYC).", "r²SCAN DFPT permittivity and Born charges with their ground state (10 atoms, 144 k-points, further k-points of its own for the field's response): 1.7 min on 16 vCPUs (AMD EPYC).", "r²SCAN+rVV10 single point with band energies, 6 runs (10 atoms, 96 k-points): from 8 s (bands at 19 k-points) to 20 s (bands at 196 k-points) on 16 vCPUs (AMD EPYC), summing to 77 s.", "r²SCAN+rVV10 single point with band energies, 3 runs (10 atoms, 96 k-points): from 13 s (bands at 1 k-point) to 15 s (bands at 6 k-points) on 4 vCPUs (AMD EPYC), summing to 41 s.", "Together these used 91 vCPU-minutes."]}}